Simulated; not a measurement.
{"formula": "CaTa2O(P4O13)(P2O7)", "space_group": "C2/m", "property": "point defect", "of": {"defect": "F on O's site", "site": ["O", "4i", 0.2779, 0, 0.4601]}, "method": {"name": "r²SCAN supercell at one k-point, searched from several starting structures in PBEsol, corrected for its size, and set against HSE06's band edges", "program": "VASP 6.6.1, with our DFT code for the band edges and the permittivity, and pydefect 0.10.1 for the correction"}, "notes": ["Charges from +1 to −1 were calculated, in a supercell of 120 atoms whose images lie 10.6 Å apart. There, at one mean-value k-point, away from Γ, VASP relaxed eleven defect structures with PBEsol, and then, with r²SCAN, the best at each charge that the defect held. A relaxation stops, often at its first step in the second functional, once it is predicted to gain under 4 meV more in the first or 8 meV in the second, and that gain is counted. One that runs out of steps may have up to 50 meV left. The size correction (after Kumagai and Oba) uses a static permittivity of 6.7 to 7.9 by axis. Of three sites it is on the one that is lowest at a charge of +1, by 2.05 and 2.65 eV in PBEsol. Its other charges were started only there, and on another site its levels may differ. Of the 13 sites that O has, only three were calculated.", "Only the nearest neighbours are listed, so longer bonds may be left out. In such a compound of Ta, HSE06's gap may be too wide as well as too narrow, and the levels' depths err with it. The edges' error also passes into the formation energies of charged states, and of those with a shallow or localised carrier.", "The remaining notes are on the crystal's structure and ground state.", "In a wide-gap oxide of Ti, V, Nb, Ta, Mo or W, the gap in r²SCAN is typically 0 to 15% below the measured edge of absorption, by our tests."], "caution": "Some of these results are doubtful; see the notes after them.", "values": {"host_band_gap_eV": 4.82, "stable_charges": [1, 0], "further_charges_may_be_stable": true, "transition_levels": [{"charges": "+1/0", "above_valence_band_eV": 3.8, "below_conduction_band_eV": 1.01, "kind": "electron localised at the defect"}], "formation_energy_with_fermi_level_at_valence_band_top_eV": {"+1": -3.92, "0": -0.12}, "formation_energy_with_fermi_level_in_mid_gap_eV": -1.52, "growth_for_these_energies": {"favours_the_defect": "most", "chemical_potentials_from_elements_at_0_K_eV": {"F": -3.41, "O": -3.02}, "in_equilibrium_with": ["elemental P", "solid TaO(PO₄) from the Materials Project", "solid POF₃ from Alexandria", "solid CaP₂O₄F₄ from our own calculations"]}, "unpaired_electrons": {"+1": 0, "0": 1}, "capture_of_a_carrier": {"charge_before": 0, "captures": "hole", "zero_phonon_line_eV": 3.8, "relaxation_energy_eV": 1.07, "mean_phonon_energy_meV": 113, "huang_rhys_factor": 9.5, "classical_barrier_to_nonradiative_capture_eV": 1.75, "emission_peak_if_radiative_eV": 2.74, "emission_width_at_300_K_eV": 0.83}}, "structure": {"cell": {"a": 13.312, "b": 10.642, "c": 12.413, "beta": 96.08}, "sites": [["Ca", "4i", 0.2248, 0, 0.6334], ["Ta", "4g", 0, 0.2444, 0], ["Ta", "4i", 0.2867, 0, 0.3209], ["P", "4i", 0.1403, 0, 0.9088], ["P", "4i", 0.3434, 0, 0.043], ["P", "8j", 0.0597, 0.2644, 0.6027], ["P", "8j", 0.1108, 0.2399, 0.267], ["O", "4h", 0, 0.3321, 0.5], ["O", "4i", 0.1265, 0, 0.7896], ["O", "4i", 0.2595, 0, 0.9428], ["O", "4i", 0.2779, 0, 0.4601], ["O", "4i", 0.2974, 0, 0.1463], ["O", "8j", 0.0245, 0.1956, 0.3385], ["O", "8j", 0.0573, 0.2386, 0.1497], ["O", "8j", 0.0943, 0.3815, 0.9722], ["O", "8j", 0.0988, 0.1161, 0.9647], ["O", "8j", 0.1014, 0.3701, 0.6764], ["O", "8j", 0.1306, 0.1702, 0.5689], ["O", "8j", 0.1518, 0.364, 0.2991], ["O", "8j", 0.185, 0.1312, 0.2774]], "relaxed_in": "r²SCAN", "starting_structure": "a guess, made by putting other elements into another crystal's structure, and relaxing or resizing it with learned potentials"}, "ground_state": {"method": "r²SCAN", "program": "our DFT code", "energy_above_hull_meV_per_atom": 0, "magnetic_order": "none"}, "notes_on_the_results": {"notes": ["Its formation energy is below zero at every Fermi level, so either the crystal takes up this defect in bulk, or a competing phase that would limit it isn't listed.", "Aligned by the mean electrostatic potential, HSE06's valence-band top lies 0.81 eV below r²SCAN's, and its conduction-band bottom 0.31 eV above r²SCAN's, whose gap is 3.70 eV with the supercell's settings. These values leave out spin–orbit coupling, which narrows the ground state's gap by 0.04 eV. Unless it is said below, a deep level stays put while those edges move, so its depth changes by that edge's shift.", "At the level (+1/0) the electron is localised on a single Ta (one with 1 F and 5 O neighbours). Its energy is taken from the orbital that it fills, in the distorted cell with that orbital empty, since r²SCAN would spread it out, and moves with the conduction-band bottom from r²SCAN to HSE06. It isn't known whether the defect can turn negative, since no starting structure put a second electron into the first one's distortion.", "At a charge of +1, it has 1 Ta at 1.92 Å, where O had 1 Ta at 1.74 Å. At a charge of 0 the defect has the localised electron. 82% of its orbital is on one Ta. The Ta's bond to F, of 1.92 Å, lengthens by 0.05 Å, and its 5 bonds to O, of 1.93 to 1.98 Å, lengthen by between 0.03 and 0.11 Å.", "At a charge of 0 the defect can capture a hole from the valence-band top, which frees 3.80 eV. The atoms then move, by 2.1 amu^½ Å in mass-weighted distance, and give 1.07 eV to phonons, so the emission peaks at 2.74 eV. Of that relaxation, 0.36 eV is the correction for the cell's size, mostly for the ions' polarisation beyond it. The motion and its forces are only those within the cell. By the forces that set off that motion, the phonons' mean energy is 113 meV, and so the Huang–Rhys factor is 9.5. That makes the band 0.82 eV wide at half its height in the cold, and 0.83 eV at 300 K. The two states' parabolas cross 1.8 eV up, which is the classical barrier to capture without light. Any error in HSE06's gap passes into these energies. Stiff modes rule the phonons' mean energy, so the Huang–Rhys factor is a lower bound. The hole is taken from its band's edge, though by this method it first traps itself in this crystal, by 1.19 eV, which would lower the zero-phonon line by as much. In our tests in GaN, this method's emission peaks were 0.15 to 0.9 eV too low.", "At a charge of −1 the extra electrons spread widely from each of the search's usual starting structures that settled in PBEsol, whose conduction band lies too low. So three distorted starting structures were relaxed again at a k-point where that band lies 0.33 eV higher. None gave a settled structure with those electrons localised in the gap. A DX centre isn't ruled out.", "By this method an electron also traps itself in the perfect crystal, by 0.63 eV, so no more than the rest of its depth binds it to the defect.", "F₂ and O₂ are taken as no richer than at 1000 K and 1 bar, and all else is at 0 K. With the Fermi level less than 3.92 eV above the valence-band top its energy is below zero, so it would form until it had pushed the Fermi level back."], "on_the_method": {"known_error": "Twenty donors' levels were 0.15 eV from measured ones on average, but the seven deeper than 0.1 eV were 0.4 off and the worst 1.4; formation energies were 0.5 eV off for Schottky and Frenkel pairs, nearly all in halides, and a like calculation of neutral oxygen vacancies was 0.8 eV off."}}, "run_times": {"this_property": ["Our DFT code, r²SCAN single point (60 atoms, 16 k-points): 8 s on 16 vCPUs (AMD EPYC).", "Our DFT code, HSE06 single point with band energies (60 atoms, 9 k-points, bands at 1 k-point): 4.2 min on 32 vCPUs (Intel Xeon).", "Our DFT code, r²SCAN single point with band energies (60 atoms, 30 k-points, bands at 4 k-points): 17 s on 16 vCPUs (AMD EPYC).", "Our DFT code, r²SCAN DFPT Γ-point phonons, permittivity and Born charges with their ground state (60 atoms, 16 k-points, further k-points of its own for the field's response): 7.6 min on 16 vCPUs (Intel Xeon).", "pydefect, finite-size charge corrections, 13 runs: 2 to 5 s each on 4 vCPUs (AMD EPYC), summing to 33 s.", "Its runs, timed or not, include those on the perfect crystal, and any on an element, but not those behind its hull of competing phases."]}}